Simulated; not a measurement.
{"formula": "LaFeCN", "space_group": "P4/nmm", "property": "magnetic moments under pressure", "method": {"name": "r²SCAN, from cells of slightly less and more volume with the shape and atoms relaxed, at 0 K", "program": "dft", "known_error": "In our tests of r²SCAN on three strongly magnetic metals, the net moment's fall with pressure was within 12% of the measured one in two of them, but three times too small in YFe₂, and in 29 crystals whose d ln m/d ln V was 1 or more, another meta-GGA found no magnetic order in half, and typically differed by a factor of two in the rest."}, "notes": ["The remaining notes are on the crystal's structure and ground state.", "r²SCAN can give a metal moments that are too large, or that the real one lacks, and can choose the wrong order.", "r²SCAN puts the magnetic metals Cr, Fe and Co too low in energy beside many of their compounds, so this crystal's energy above the hull may be too high."], "structure": {"origin_choice": 2, "cell": {"a": 3.602, "c": 7.824}, "sites": [["La", "2c", 0.25, 0.25, 0.3248], ["Fe", "2a", 0.75, 0.25, 0], ["C", "2c", 0.25, 0.25, 0.8397], ["N", "2c", 0.25, 0.25, 0.6598]], "relaxed_in": "r²SCAN", "starting_structure": "a guess, made by putting other elements into a known structure and scaling its cell"}, "values": {"log_moment_slope_with_log_volume": 1.37, "hydrostatic_bulk_modulus_GPa": 162}, "ground_state": {"method": "r²SCAN", "program": "dft", "energy_above_hull_meV_per_atom": 213, "magnetic_order": "ferromagnetic"}, "notes_on_the_results": {"notes": ["With 2% less and more volume (steps of 0.02 in ln V), and the shape and atoms relaxed, in the same magnetic order, the pressure changes by +3.38 and −3.08 GPa, which is a bulk modulus of 162 GPa. Each 1% of volume changes a by 0.30% and c by 0.39%.", "The integral of the spin density's size, which is 0.66 μB per atom, changes by −2.89% when squeezed and by +2.60% when stretched, so d ln m/d ln V is 1.37. The net moment changes by −0.033 and +0.024 μB per formula unit."]}, "run_times": {"this_property": ["r²SCAN relaxation in a fixed cell, 5 runs (8 atoms, 968 k-points, spin-polarised): from 16 s (1 step) to 33 s (4 steps) on 16 vCPUs (Intel Xeon), summing to 2.2 min."]}}